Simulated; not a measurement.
{"formula": "MgTaFe4", "space_group": "F-43m", "property": "plasma frequency and Fermi velocity", "method": {"name": "r²SCAN", "program": "The DFT code and BoltzTraP2 26.3.1", "known_error": "In our tests on 28 metals, its plasma frequencies missed the measured ones by 13% in the median and were mostly too high, most of all in the magnets Fe and FeSn, at 1.7 and 2.6 times the measured."}, "notes": ["BoltzTraP2 interpolated the bands from 104 irreducible k-points. The sums over the Fermi surface are at 300 K, without spin–orbit coupling. The plasma frequency is Drude's, unscreened. All electrons are taken to have one mean free path λ, which isn't calculated. Correlations that make electrons heavier are left out.", "These are the figures of the magnetic order that is given, and can change much with that order.", "The remaining notes are on the crystal's structure and ground state.", "r²SCAN puts the magnetic metals Cr, Fe and Co too low in energy beside many of their compounds, so one that has been made can seem unstable, most of all where that element is among its competing phases.", "The magnetic orders were compared without spin–orbit coupling, which is strong on Ta, and can change which is lowest.", "r²SCAN can give a metal moments that are too large, or that the real one lacks, and can choose the wrong order."], "values": {"plasma_frequency_eV": 3.32, "rms_fermi_velocity_1e5_m_per_s": 3.79, "resistivity_times_mean_free_path_1e-16_ohm_m2": 18.5, "spin_polarisation_of_current_percent": 48}, "structure": {"cell": {"a": 6.836}, "sites": [["Mg", "4a", 0, 0, 0], ["Ta", "4c", 0.25, 0.25, 0.25], ["Fe", "16e", 0.6257, 0.6257, 0.6257]], "relaxed_in": "r²SCAN", "starting_structure": "a calculated one from the Alexandria database"}, "ground_state": {"method": "r²SCAN", "program": "dft", "energy_above_hull_meV_per_atom": 68, "magnetic_order": "ferrimagnetic"}, "notes_on_the_results": {"notes": ["The mean plasma frequency is 2.86 eV for the majority spin and 1.69 eV for the minority spin, which add in squares. In these sums the two spins have 0.31 and 0.08 states per eV and atom, with root-mean-square velocities of 3.68 and 4.15 × 10⁵ m/s. With one relaxation time, the current's spin polarisation is 48%, in favour of the majority spin."]}, "run_times": {"this_property": ["r²SCAN single point with band energies, 2 runs (6 atoms, 10×10×10 k-mesh, spin-polarised): 25 s (bands at 45 k-points) and 34 s (bands at 104 k-points) on 4 vCPUs (Intel Xeon).", "r²SCAN single point with band energies (6 atoms, 10×10×10 k-mesh, bands at 320 k-points, spin-polarised): 37 s on 16 vCPUs (Intel Xeon).", "BoltzTraP2, band interpolation and Boltzmann transport, 2 runs (6 atoms, 13 bands): 9 s (45 irreducible k-points) and 10 s (104 irreducible k-points) on 4 vCPUs (Intel Xeon).", "Together these used 15 vCPU-minutes."]}}